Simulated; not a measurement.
{"formula": "PuH2", "space_group": "Fm-3m", "property": "plasma frequency and Fermi velocity", "method": {"name": "r²SCAN", "program": "The DFT code and BoltzTraP2 26.3.1", "known_error": "In our tests on 28 metals, its plasma frequencies missed the measured ones by 13% in the median and were mostly too high, most of all in the magnets Fe and FeSn, at 1.7 and 2.6 times the measured."}, "notes": ["In reality an actinide's 5f bands are much changed by spin–orbit coupling and by correlation, which are left out, so these figures are only a rough guide wherever those bands reach the Fermi level.", "These are the figures of the magnetic order that is given, and can change much with that order.", "The remaining notes are on the crystal's structure and ground state.", "A partly filled 5f shell has several states in r²SCAN, and a calculation can end in one that is up to 0.1 eV per atom above the lowest, with another gap and another ranking of the magnetic orders.", "DFT can miss strong correlation in the 5f bands of plutonium, so the real states at the Fermi level may be quite different.", "The ground state's two gaps alone don't show whether spin–orbit coupling has inverted the bands.", "r²SCAN can give a metal moments that are too large, or that the real one lacks, and can choose the wrong order."], "caution": "Some of these results are doubtful; see the notes after them.", "structure": {"cell": {"a": 5.334}, "sites": [["Pu", "4a", 0, 0, 0], ["H", "8c", 0.25, 0.25, 0.25]], "relaxed_in": "r²SCAN", "starting_structure": "a measured one from the Crystallography Open Database"}, "values": {"plasma_frequency_eV": null, "rms_fermi_velocity_1e5_m_per_s": null, "resistivity_times_mean_free_path_1e-16_ohm_m2": null}, "ground_state": {"method": "r²SCAN", "program": "dft", "energy_above_hull_meV_per_atom": 0, "magnetic_order": "antiferromagnetic"}, "notes_on_the_results": {"notes": ["The sums over the Fermi surface are at 300 K, without spin–orbit coupling, averaged over magnetic domains. The plasma frequency is Drude's, unscreened. All electrons are taken to have one mean free path λ, which isn't calculated. Correlations that make electrons heavier are left out. The figures below failed a check, so they are only a guide, and aren't given as values.", "The plasma frequency is 0.46 eV in all directions. The root-mean-square velocity is 3.06 × 10⁵ m/s. On their own k-mesh, these sums have 0.011 states per eV and atom at the Fermi level.", "The resistivity times λ is 744 × 10⁻¹⁶ Ω m² in all directions.", "With under 0.02 states per eV and atom at the Fermi level the sums are unsure, since the k-meshes may miss or misjudge such small pockets of carriers. The valence and conduction bands overlap by next to nothing, if at all, so the number of carriers depends strongly on the temperature.", "A plasma frequency under 0.2 eV may be mostly the k-mesh's noise.", "These figures fail our check of the slopes at some points, where the interpolated ones are about 7% too shallow.", "The remaining notes are on the crystal's structure and ground state.", "The ground state's moments on plutonium are the spins alone, without the orbital moments that spin–orbit coupling brings. The real moments on plutonium, and their order, may be quite different, or they may vanish.", "In its magnetic order, a distortion strains the crystal by up to 1.8% and shifts atoms by up to 0.05 Å, which is averaged out in the structure that is given.", "The ground state's bands, in r²SCAN, touch or overlap only slightly, and that functional can close a real gap."]}, "run_times": {"this_property": ["r²SCAN single point with band energies (6 atoms, 500 k-points, bands at 132 k-points, spin-polarised): 14 s on 4 vCPUs (AMD EPYC).", "r²SCAN single point with band energies, 24 runs (6 atoms, 500 k-points, spin-polarised): from 6 s (bands at 290 k-points) to 26 s (bands at 1,477 k-points) on 16 vCPUs (AMD EPYC), summing to 6.0 min.", "BoltzTraP2, band interpolation and Boltzmann transport, 4 runs (6 atoms, 6 bands): from 6 s (132 irreducible k-points) to 32 s (1,943 irreducible k-points) on 4 vCPUs (AMD EPYC), summing to 55 s.", "BoltzTraP2, band interpolation and Boltzmann transport, 2 runs (6 atoms, 6 bands): 2.2 min (5,538 irreducible k-points) and 21 min (16,243 irreducible k-points) on 32 vCPUs.", "Together these used 14 vCPU-hours."]}}